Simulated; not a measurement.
{"formula": "Cs3Bi2Br6Cl3", "space_group": "P-3m1", "property": "orbital make-up of the electronic states", "method": {"name": "r²SCAN+rVV10, with Löwdin's projections of the states", "program": "our DFT code", "known_error": "In our tests on 61 crystals, our DFT code and VASP agreed within 0.05 eV on a centre and 1 point on a share nine times in ten, but another choice of orbitals often changes a share by 10 to 60% of itself, and typically moves a centre by 0.1 eV, or by 0.3 for an early metal's d and 0.7 for a metal's p."}, "notes": ["Our DFT code projects the states on free atoms' orbitals, made orthogonal by Löwdin's method, and our own script averages over energy, so counts and shares are approximate.", "A shell's centre is the mean energy of the middle 80% of its filled states, over all its element's atoms, and its marks are the means around their 10% and 90% points. Its count includes its share of the bonds, so a formally empty shell has one too.", "Energies are from the valence-band top, and states are counted down to −17 eV. A shell may have gaps between its marks, so its centre is a mean and needn't be a level. Weight in a distant band can pull a mark far out, and the centre too.", "The shares of the highest filled and the lowest empty state are means over any states that are degenerate with them. Those within 0.3 eV can differ, since a flatter band nearby can outweigh that state.", "The rest of the states lies in shells that aren't named, such as most elements' outer s, or in no orbital, as between the atoms. Most metals' empty p shells aren't projected on, so their neighbours' counts and shares take in part of that weight.", "The empty d shell of Cs isn't projected on, so the other atoms' shares take in part of that weight.", "These states are calculated without spin–orbit coupling, which would split Bi 6p, Br 4p and Cs 5p.", "The remaining notes are on the crystal's structure and ground state.", "Without spin–orbit coupling, the gap in r²SCAN+rVV10 of a compound of Pb, Bi or Po can be far wider than the real one, as it is in PbTe and Bi₂Te₃.", "With spin–orbit coupling a gap in r²SCAN+rVV10 is usually too narrow, so it needn't be nearer the real one than the gap without."], "structure": {"cell": {"a": 7.783, "c": 9.575}, "sites": [["Cs", "1a", 0, 0, 0], ["Cs", "2d", "1/3", "2/3", 0.3312], ["Bi", "2d", "1/3", "2/3", 0.8184], ["Br", "6i", 0.1632, 0.8368, 0.664], ["Cl", "3e", 0.5, 0, 0]], "relaxed_in": "r²SCAN+rVV10", "starting_structure": "a calculated one, made by putting other elements into a structure from the Materials Project or the Crystallography Open Database and relaxing it with the learned potential PET-OMat"}, "values": {"filled_shells": {"Cs 5p": {"electrons_per_atom": 6.0, "centre_eV": -7.05, "lower_mark_eV": -7.1, "upper_mark_eV": -7.0}, "Bi 6s": {"electrons_per_atom": 2.0, "centre_eV": -9.37, "lower_mark_eV": -13.4, "upper_mark_eV": -2.2}, "Bi 6p": {"electrons_per_atom": 2.0, "centre_eV": null, "lower_mark_eV": null, "upper_mark_eV": -2.0}, "Br 4p": {"electrons_per_atom": 5.5, "centre_eV": -1.51, "lower_mark_eV": -3.1, "upper_mark_eV": -0.7}, "Cl 3p": {"electrons_per_atom": 5.6, "centre_eV": -2.22, "lower_mark_eV": -4.0, "upper_mark_eV": -1.3}}, "shares_within_0.3_eV_of_the_valence_band_top_percent": {"Br 4p": 61, "Cl 3p": 21, "Bi 6s": 15, "Bi 6p": 2, "the rest": 1}, "shares_within_0.3_eV_of_the_conduction_band_bottom_percent": {"Bi 6p": 66, "Br 4p": 21, "Cl 3p": 1, "Bi 6s": 1, "the rest": 11}, "shares_of_the_highest_filled_state_percent": {"Br 4p": 63, "Cl 3p": 19, "Bi 6s": 16, "the rest": 1}, "shares_of_the_lowest_empty_state_percent": {"Bi 6p": 68, "Br 4p": 20, "Bi 6s": 1, "the rest": 11}}, "ground_state": {"method": "r²SCAN+rVV10", "program": "our DFT code", "energy_above_hull_meV_per_atom": 0, "magnetic_order": "none"}, "notes_on_the_results": {"notes": ["Part of Bi 6p lies far down, among the s bands, which pull its lower mark down to −14.0 eV, and can pull its centre too, which comes out at −4.48 eV, so neither is given as a value.", "The highest energy at which Cs 5p holds most of the states is −6.97 eV, and the next band begins 2.75 eV above that."]}, "run_times": {"this_property": ["Our DFT code, r²SCAN+rVV10 single point with density of states (14 atoms, 48 k-points, 486-point k-mesh for the density of states): 29 s on 16 vCPUs (Intel Xeon)."]}}